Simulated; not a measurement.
{"formula": "MgHg4Se5", "space_group": "I-4m2", "property": "band gap", "method": {"name": "HSE06, without phonons or spin–orbit coupling, but for the values that name the coupling", "program": "dft"}, "notes": ["The change that spin–orbit coupling makes to the gap is from HSE06 made self-consistent with it.", "In our tests on 16 gaps under 4 eV, HSE06 with the coupling was 0.2 eV narrower than measured on average, and it can be 1 eV narrower in an ionic crystal."], "caution": "Some of these results are doubtful; see the notes after them.", "values": {"band_gap_eV": 0.41, "gap_type": "direct", "valence_top_at": "Γ", "conduction_bottom_at": "Γ", "least_direct_gap_eV": 0.41, "band_gap_with_spin_orbit_eV": 0.3, "least_direct_gap_with_spin_orbit_eV": 0.3}, "structure": {"cell": {"a": 4.322, "c": 30.379}, "sites": [["Mg", "2a", 0, 0, 0], ["Hg", "4e", 0, 0, 0.199], ["Hg", "4e", 0, 0, 0.403], ["Se", "2c", 0, 0.5, 0.25], ["Se", "4f", 0, 0.5, 0.0457], ["Se", "4f", 0, 0.5, 0.6481]], "relaxed_in": "r²SCAN+rVV10", "starting_structure": "a calculated one, made by putting other elements into a structure from the Materials Project or the Crystallography Open Database and relaxing it with the learned potential PET-OMat"}, "ground_state": {"method": "r²SCAN+rVV10", "program": "dft", "energy_above_hull_meV_per_atom": 31, "band_gap_eV": 0.0, "band_gap_with_spin_orbit_eV": 0.0, "magnetic_order": "none"}, "notes_on_the_results": {"notes": ["In so narrow a gap the coupling may have inverted the bands, which this calculation doesn't check.", "The remaining notes are on the crystal's structure and ground state.", "The ground state's bands, in r²SCAN+rVV10, touch or overlap only slightly, and that functional can close a real gap."], "on_the_method": {"known_error": "In our tests on 27 semiconductors to which it gave under 1 eV, HSE06 missed the measured gap by 0.2 eV on average."}}, "run_times": {"this_property": ["HSE06 single point, 2 runs (10 atoms): 13 s (25 k-points) and 22 s (49 k-points) on 16 vCPUs (AMD EPYC).", "HSE06 single point with band energies, 2 runs (10 atoms, bands at 3 k-points): 31 s (25 k-points) and 44 s (49 k-points) on 16 vCPUs (AMD EPYC).", "HSE06+SOC single point with band energies, 4 runs (10 atoms, 49 k-points): from 4.9 min to 6.0 min (both of those: bands at 3 k-points) on 32 vCPUs, summing to 22 min.", "Together these used 12 vCPU-hours."]}}